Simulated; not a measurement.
{"formula": "Sb2AsS2", "space_group": "C2/m", "property": "point defect", "of": {"defect": "N on S's site", "site": ["S", "4i", 0.3996, 0, 0.0747]}, "method": {"name": "HSE06 supercell at one k-point, with the atoms held where r²SCAN+rVV10 left them after a search in PBEsol, and corrected for its size", "program": "VASP 6.6.1, with our DFT code for the band gap and the permittivities, and pydefect 0.10.1 for the correction", "known_error": "Only two deep acceptors' levels were checked, which were 0.06 and 0.13 eV deeper than measured."}, "notes": ["Only the nearest neighbours are listed, so longer bonds may be left out.", "A shallow level's depth isn't the hybrid's own, since the model takes its mass and permittivity from the study in r²SCAN."], "caution": "Some of these results are doubtful; see the notes after them.", "structure": {"cell": {"a": 10.886, "b": 3.95, "c": 12.747, "beta": 116.44}, "sites": [["Sb", "4i", 0.0499, 0, 0.3301], ["Sb", "4i", 0.1909, 0, 0.1011], ["As", "4i", 0.3949, 0, 0.5117], ["S", "4i", 0.2037, 0, 0.7369], ["S", "4i", 0.3996, 0, 0.0747]], "relaxed_in": "r²SCAN+rVV10", "starting_structure": "a measured one from the Crystallography Open Database"}, "values": {"host_band_gap_eV": 0.64, "stable_charges": [0, -1], "transition_levels": [{"charges": "0/-1", "above_valence_band_eV": 0.0, "below_conduction_band_eV": 0.64, "kind": "shallow acceptor"}]}, "ground_state": {"method": "r²SCAN+rVV10", "program": "our DFT code", "energy_above_hull_meV_per_atom": 0, "magnetic_order": "none"}, "notes_on_the_results": {"notes": ["Charges from +1 to −1 were calculated, in a supercell of 50 atoms whose images lie 10.9 Å apart. There, at one mean-value k-point, away from Γ, VASP relaxed nine defect structures with PBEsol, and then, with r²SCAN+rVV10, the best at each charge that the defect held. A relaxation stops, often at its first step in the second functional, once it is predicted to gain under 4 meV more in the first or 8 meV in the second, and that gain is counted. One that runs out of steps may have up to 50 meV left. The size correction (after Kumagai and Oba) uses a static permittivity of 15 to over 200 by axis. Of two sites it is on the one that is lowest at a charge of −1, by 0.04 eV in PBEsol. Its other charges were started only there, and on another site its levels may differ.", "VASP then ran HSE06 on two of the defect's structures and on the perfect cell, with the atoms held. Those are the states that were stable in r²SCAN or might become so, and the hybrid hasn't tested any other charge. The valence-band top is the perfect cell's highest level, moved by r²SCAN's step from its k-point to the true top, and the gap of 0.6 eV is HSE06's by our DFT code. These values leave out spin–orbit coupling, which narrows the ground state's gap by 0.03 eV.", "As the Fermi level rises through the gap, the defect's charge goes from 0 to −1. (0/−1) is shallow: no deeper state of its hole was found, and a hydrogen-like model with a calculated band mass of 0.34 free-electron masses binds it by under 0.01 eV. No positive state was found to be stable in the gap.", "Counting from the valence-band top, the study from r²SCAN+rVV10's energies, in the same gap, has (0/−1) shallow, under 0.01 eV from the valence-band top by a hydrogen-like model.", "At a charge of −1, it has 3 Sb at 2.06 to 2.15 Å, where S had 3 Sb at 2.44 to 2.82 Å, and lies 0.6 Å off the site.", "In HSE06 some of the charge is in a band at a charge of 0, so that state is left out.", "These further numbers aren't settled. A state at a charge of 0 isn't counted, since some of the charge is in a band. If it is counted, then by HSE06's own states, at 0 and −1, (0/−1) lies 0.23 eV inside the valence band. The energy of so spread a hole depends on the cell. At its one k-point, the perfect crystal's highest filled level lies 0.40 eV below the valence-band top, and the hole gains up to 0.11 eV by exchange with itself.", "The remaining notes are on the crystal's structure and ground state.", "In r²SCAN+rVV10, a gap as narrow as this crystal's is often half the real one, or less."]}, "run_times": {"this_property": ["Our DFT code, r²SCAN single point, 2 runs (10 atoms): 4 s (36 k-points) and 11 s (180 k-points) on 4 vCPUs (AMD EPYC).", "Our DFT code, r²SCAN single point with band energies (10 atoms, 120 k-points, bands at 169 k-points): 8 s on 16 vCPUs (AMD EPYC).", "Our DFT code, r²SCAN single point with band energies, 4 runs (10 atoms): from 10 s (120 k-points, bands at 10 k-points) to 22 s (108 k-points, bands at 4 k-points) on 4 vCPUs, summing to 54 s.", "Our DFT code, HSE06 single point with band energies (10 atoms, 100 k-points, bands at 3 k-points): 41 min on 16 vCPUs (AMD EPYC).", "Our DFT code, r²SCAN DFPT Γ-point phonons, permittivity and Born charges with their ground state (10 atoms, 180 k-points, 288-point k-mesh for the field's response in a reduced basis): 28 min on 16 vCPUs (AMD EPYC).", "Our DFT code, r²SCAN DFPT Γ-point phonons with their ground state (10 atoms, 735 k-points): 35 min on 16 vCPUs (AMD EPYC).", "pydefect, finite-size charge corrections, 9 runs: 2 to 4 s each on 4 vCPUs (Intel Xeon), summing to 21 s.", "Its runs, timed or not, include those on the perfect crystal, and the semilocal search for the defect's structures."]}}